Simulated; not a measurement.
{"formula": "Fe2BP3O12", "space_group": "P6_3/m", "property": "relaxed structure and ground state", "method": {"name": "r²SCAN+D4", "program": "dft", "in_general": "The crystal is relaxed with density functional theory in a plane-wave PAW code, using r²SCAN+D4, with spin. That is r²SCAN, a meta-GGA functional, with the D4 correction for dispersion forces. DFT starts from a learned potential's guess (PET-MAD or PET-OMat) where that lies near the starting structure, and from the starting structure too where the guess goes far. A few collinear magnetic orders are tried wherever a moment survives, and the relaxation keeps the starting symmetry unless such an order lowers it. All this is at 0 K, for perfectly ordered crystals, without zero-point energy, spin–orbit coupling or a Hubbard U. D4 adds an attraction between pairs of atoms, whose strength goes by their elements, their numbers of neighbours and their estimated charges, and a term for triples. For many elements the pairs' strength can change abruptly with the number of neighbours, which put steps of up to 40 meV per atom in the energies of their measured crystals as we scaled the cells. Such steps turned up with Be, Na, Mg, K, Ca, Cr, Mn, Fe, Co, Ni, Rb, Sr, Tc, Ru, Pd, In, Sn, Cs, Ba, Eu, Re, Os, Tl and Pb, though seldom with some of them. Smaller ones, of up to about 7 meV per atom, also turned up with some of the other elements, most often Mo and W."}, "notes": ["The dispersion term of r²SCAN+D4 can change abruptly with an atom's number of neighbours. As we scaled measured crystals' cells, this put steps of up to 39 meV per atom in the energies of some with Fe. We didn't check this crystal or its elements' references for such a step. One could make its cell and energy wrong."], "values": {"volume_Å3_per_atom": 11.38, "density_g_per_cm3": 3.3, "formation_energy_eV_per_atom": -2.267, "band_gap_eV": 2.27, "least_direct_gap_eV": 2.3, "magnetic_order": "antiferromagnetic", "net_spin_moment_μB_per_formula_unit": 0.0, "largest_atomic_spin_moment_μB": 3.92}, "structure": {"cell": {"a": 7.993, "c": 7.407}, "sites": [["Fe", "4f", "1/3", "2/3", 0.0477], ["B", "2a", 0, 0, 0.25], ["P", "6h", 0.3599, 0.0451, 0.25], ["O", "6h", 0.0606, 0.1917, 0.25], ["O", "6h", 0.1236, 0.5235, 0.25], ["O", "12i", 0.1648, 0.7324, 0.5796]], "relaxed_in": "r²SCAN+D4", "starting_structure": "a measured one from the Crystallography Open Database", "before_relaxation": {"space_group": "P6_3/m", "cell": {"a": 8.031, "c": 7.409}, "sites": [["Fe", "4f", "1/3", "2/3", 0.0481], ["B", "2a", 0, 0, 0.25], ["P", "6h", 0.3604, 0.045, 0.25], ["O", "6h", 0.0571, 0.1904, 0.25], ["O", "6h", 0.1263, 0.5214, 0.25], ["O", "12i", 0.1624, 0.7282, 0.5797]]}}, "measured": ["Measured at an unlisted temperature: a = 8.031 Å and c = 7.409 Å (Zhang et al., Journal of Solid State Chemistry, 2010; COD 1563586). The relaxed volume is 1.0% smaller. In the measured cell, the relaxed fractional coordinates put every atom within 0.04 Å of its measured place."], "notes_on_the_results": {"notes": ["Relaxed Fe₂BP₃O₁₂: space group P6_3/m, 36 atoms in the primitive cell, 11.38 Å³ per atom, 3.30 g/cm³", "Neighbours: Fe has 6 O (3 at 1.92 and 3 at 2.11 Å) [FeO₆ octahedron, angles 75 to 98°]. B has 3 O at 1.36 Å. P has 4 O (2 at 1.51, 1 at 1.53 and 1 at 1.59 Å). O1 has 1 B at 1.36 Å and 1 P at 1.59 Å (B–O–P 134°). O2 has 1 P at 1.53 Å and 2 Fe at 2.11 Å. O3 has 1 P at 1.51 Å and 1 Fe at 1.92 Å (P–O–Fe 142°). The shortest Fe–Fe distance is 3.00 Å.", "Formation energy: −2.267 eV per atom, from ferromagnetic bcc Fe (space group Im-3m), α-rhombohedral B (space group R-3m), black P (space group Cmce; measured enthalpies usually start from red P or else from white P, which lies higher) and O₂ molecules.", "Magnetism: antiferromagnetic, with no net moment. Spins are opposed in all of the Fe–Fe pairs at 3.00 Å. The spins form alternating (111) layers, 1.8 Å apart. The moments within atomic spheres, whose radii are about 0.4 of each atom's shortest bond and so grow with it, are Fe ±3.92, O3 ±0.10 μB.", "This is the lowest state found from 12 collinear starts. On the structure relaxed from parallel spins, rougher runs with fewer k-points give the states these energies in meV per Fe, by the share of Fe–Fe pairs that are opposed: this order (all at 2.99 Å, all at 4.42 Å and none at 4.67 Å), −19.3; all at 2.99 Å, all at 4.42 Å and 1/3 at 4.67 Å, −15.4; none at 2.99 Å, all at 4.42 Å and half at 4.67 Å, −15.0; none at 2.99 Å, none at 4.42 Å and all at 4.67 Å, −13.2; parallel, 0. With each relaxed and with the full k-points, this state lies 19.6 meV per Fe below parallel spins. The list leaves out further states, from −11.6 up.", "Band gap (r²SCAN+D4): 2.27 eV, indirect, from L to Γ. The least direct gap is 2.30 eV, at A."]}, "run_times": {"this_calculation": ["The learned potential PET-OMat, first guess at the structure, which DFT may not use (36 atoms): 12 s on 4 vCPUs (AMD EPYC).", "r²SCAN+D4 single point, 5 runs (36 atoms, 3×3×3 k-mesh): from 12 s (light settings) to 33 s (spin-polarised, light settings) on 4 vCPUs (AMD EPYC), summing to 2.0 min.", "r²SCAN+D4 single point, 12 runs (spin-polarised): from 6 s (36 atoms, 3×3×3 k-mesh, light settings) to 2.3 min (72 atoms, 24 k-points, light settings) on 16 vCPUs, summing to 5.5 min.", "r²SCAN+D4 relaxation, 2 runs (36 atoms, 3×3×3 k-mesh, spin-polarised): 12 s (5 steps) and 14 s (7 steps) on 16 vCPUs (AMD EPYC).", "r²SCAN+D4 single point with band energies, 2 runs (36 atoms, 5×5×5 k-mesh, spin-polarised): 41 s (bands at 39 k-points) and 43 s (bands at 58 k-points) on 16 vCPUs.", "Together these used 2.1 vCPU-hours."]}}